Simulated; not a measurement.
{"formula": "MgGeO3", "space_group": "C2/c", "property": "surface energy and band edges", "of": {"face": "(0 0 1)", "termination": "O, with 2 O at 0.13 Å beneath it as cut"}, "method": {"name": "r²SCAN on a slab, with HSE06 for the band edges that are marked so", "program": "dft", "known_error": "In our tests on ten faces, ionisation energies were on average 0.4 eV off in HSE06 and 0.8 in r²SCAN, and up to 1.1 and 1.7 too low (MgO), and seven faces' affinities 0.3 and 0.4 eV off on average, and up to 0.9 and 1.2; the surface energy is untested."}, "notes": ["The band edges are the crystal's own, and leave out the face's states in the gap.", "The cut breaks 9.3 Mg–O (2.02 to 2.07 Å) and 4.7 Ge–O (1.81 Å) bonds per nm², for the two new faces together.", "The slab is bare and stoichiometric. A learned potential (PET-OMat) chose its cut and starting positions, from which r²SCAN relaxed it, with its middle held. A reconstruction may have been missed.", "The remaining notes are on the crystal's structure and ground state.", "The gap in r²SCAN is typically 20 to 30% too narrow, by our tests."], "caution": "Some of these results are doubtful; see the notes after them.", "values": {"surface_energy_J_per_m2": 1.43, "ionisation_energy_eV": 7.44, "electron_affinity_eV": 3.99, "ionisation_energy_hse06_eV": 8.28, "electron_affinity_hse06_eV": 3.69, "gap_at_face_eV": 2.9, "filled_surface_states_above_valence_top_eV": 0.55, "tensile_surface_stress_averaged_over_directions_N_per_m": 1.7, "outer_atoms_move_out_from_slab_middle_A": {"O": -0.2}}, "structure": {"cell": {"a": 9.603, "b": 8.932, "c": 5.162, "beta": 100.84}, "sites": [["Mg", "4e", 0, 0.0925, 0.25], ["Mg", "4e", 0, 0.7304, 0.25], ["Ge", "8f", 0.1997, 0.4052, 0.29], ["O", "8f", 0.116, 0.0904, 0.6309], ["O", "8f", 0.1172, 0.2566, 0.1182], ["O", "8f", 0.1389, 0.4302, 0.5982]], "relaxed_in": "r²SCAN", "starting_structure": "a measured one from the Crystallography Open Database", "slab": {"atoms": 80, "thickness_A": 20.3, "surface_cell": {"a": 6.56, "b": 6.56, "gamma": 94.1}}}, "ground_state": {"method": "r²SCAN", "program": "dft", "energy_above_hull_meV_per_atom": 0, "magnetic_order": "none"}, "notes_on_the_results": {"notes": ["Relaxing moves Ge atoms by up to 1.1 Å, so the values are of a face that has rearranged, and may no longer end as it was cut."]}, "run_times": {"this_property": ["The learned potential PET-OMat, first guess at the structure, which DFT may not use (20 atoms): 10 s on 4 vCPUs (AMD EPYC).", "The learned potential PET-OMat, screening and relaxations of candidate slabs, 4 runs: from 2.7 min (at most 128 atoms, 1 face) to 8.8 min (at most 128 atoms, 13 faces) on 16 vCPUs, summing to 19 min.", "r²SCAN relaxation in a fixed cell, 6 runs (cell with vacuum): from 66 s (40 atoms, 12 k-points, 4 steps) to 2.0 min (100 atoms, 8 k-points, 3 steps) on 16 vCPUs, summing to 9.2 min.", "r²SCAN single point, 8 runs (cell with vacuum): from 10 s (60 atoms, 4 k-points) to 1.9 min (100 atoms, 12 k-points) on 16 vCPUs, summing to 5.4 min.", "r²SCAN single point, 4 runs: from 6 s (20 atoms, 80 k-points) to 15 s (40 atoms, 6 k-points, cell with vacuum) on 4 vCPUs (AMD EPYC), summing to 37 s.", "r²SCAN single point with band energies, 3 runs (cell with vacuum): from 96 s (60 atoms, 16 k-points, bands at 29 k-points) to 2.1 min (80 atoms, 16 k-points, bands at 20 k-points) on 16 vCPUs, summing to 5.6 min.", "r²SCAN single point with band energies, 2 runs (20 atoms, bands at 1 k-point): 6 s (30 k-points) and 7 s (32 k-points) on 4 vCPUs (AMD EPYC).", "HSE06 single point with band energies (20 atoms, 30 k-points, bands at 1 k-point): 75 s on 16 vCPUs (AMD EPYC).", "HSE06 single point, 3 runs (cell with vacuum): from 4.0 min (40 atoms, 6 k-points) to 11 min (60 atoms, 4 k-points) on 16 vCPUs, summing to 20 min.", "Together these used 16 vCPU-hours.", "These runs were for 3 cuts of its faces together."]}}